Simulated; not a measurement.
{"formula": "SbBO4", "space_group": "I4_1/amd", "property": "phonon spectrum", "method": {"name": "harmonic phonons by finite displacements in r²SCAN", "program": "The DFT code for the forces and phonopy 4.13 for the interpolation, with our own scripts for the force constants and sums", "known_error": "In our tests of r²SCAN on insulators without moments, the highest optical frequency at Γ, without any longitudinal shift, was typically 1.3% from the measured one (91 crystals) and the entropy at 298 K 1.2% (62), with nine in ten within about 6 and 4%, but one soft polar mode was 30% too low."}, "notes": ["The force constants are from frozen waves at 4 distinct wavevectors, on a superlattice that is at least 10 Å across.", "The LO–TO splitting is from Born charges and ε∞ found by perturbation theory with r²SCAN.", "The optical frequencies at Γ are without the shift of the longitudinal modes.", "The sums over the modes are given whether or not the crystal survives to each temperature, and leave out anharmonicity and thermal expansion.", "An instability between the calculated wavevectors could be missed, as could a weak one to a uniform strain.", "The Debye temperature is that of a Debye spectrum with the same mean frequency, and can lie far from the usual one, which rests on the sound waves.", "The dispersion's lines are in the reciprocal axes of the conventional cell, and run from Γ up to the wave that doubles the primitive cell. A point with * is interpolated, which is least sure for the lowest branches, and can make a real mode imaginary. At ζ = 0 the longitudinal modes have their shift for that direction.", "Wavevectors q are in the reciprocal axes of the conventional cell.", "The values leave out spin–orbit coupling.", "The remaining notes are on the crystal's structure and ground state.", "The gap in r²SCAN is typically 20 to 30% too narrow, by our tests."], "structure": {"origin_choice": 2, "cell": {"a": 6.235, "c": 5.546}, "sites": [["Sb", "4a", 0, 0.75, 0.125], ["B", "4b", 0, 0.25, 0.375], ["O", "16h", 0, 0.0735, 0.1973]], "relaxed_in": "r²SCAN", "starting_structure": "a calculated one from the Open Quantum Materials Database"}, "values": {"has_imaginary_modes": false, "highest_frequency_cm-1": 1150, "optical_frequencies_at_gamma_cm-1": [152, 198, 231, 231, 267, 267, 286, 286, 294, 299, 414, 414, 416, 454, 486, 486, 547, 547, 586, 630, 676, 710, 710, 802, 807, 807, 860, 917, 929, 929, 939, 961, 975], "highest_longitudinal_frequency_at_gamma_cm-1": 1148, "frequencies_at_zone_boundary_cm-1": {"q = (0, 0, 1)": [115, 115, 175, 175, 250, 250, 289, 289, 289, 289, 328, 328, 354, 354, 416, 416, 467, 467, 494, 494, 548, 548, 661, 661, 713, 713, 787, 787, 836, 836, 940, 940, 948, 948, 1036, 1036], "q = (1/2, 0, 1/2)": [128, 171, 188, 188, 213, 225, 229, 258, 273, 300, 306, 307, 356, 403, 412, 441, 453, 457, 463, 495, 580, 634, 649, 672, 672, 712, 820, 827, 834, 845, 854, 909, 932, 966, 974, 1116], "q = (1/2, 1/2, 0)": [145, 145, 198, 198, 223, 223, 253, 253, 294, 294, 303, 303, 395, 395, 422, 422, 430, 430, 473, 473, 601, 601, 657, 657, 691, 691, 793, 793, 868, 868, 949, 949, 965, 965, 984, 984]}, "dispersion_cm-1": {"(ζ, 0, 0)": {"ζ = 0": [0, 0, 0, 152, 198, 231, 231, 267, 267, 286, 294, 299, 388, 414, 414, 416, 454, 486, 487, 547, 565, 586, 630, 676, 710, 710, 802, 807, 860, 917, 929, 929, 939, 961, 975, 987], "ζ = 1/2*": [81, 122, 175, 210, 211, 217, 252, 285, 285, 288, 294, 323, 359, 416, 417, 420, 433, 444, 479, 521, 549, 620, 631, 674, 681, 713, 794, 800, 852, 884, 932, 935, 954, 962, 998, 1005], "ζ = 1": [115, 115, 175, 175, 250, 250, 289, 289, 289, 289, 328, 328, 354, 354, 416, 416, 467, 467, 494, 494, 548, 548, 661, 661, 713, 713, 787, 787, 836, 836, 940, 940, 948, 948, 1036, 1036]}, "(ζ, ζ, 0)": {"ζ = 0": [0, 0, 0, 152, 198, 231, 231, 267, 267, 286, 294, 299, 388, 414, 414, 416, 454, 486, 487, 547, 565, 586, 630, 676, 710, 710, 802, 807, 860, 917, 929, 929, 939, 961, 975, 987], "ζ = 1/4*": [90, 113, 129, 182, 184, 230, 241, 279, 281, 285, 298, 305, 382, 404, 412, 432, 437, 466, 471, 518, 565, 617, 650, 654, 689, 710, 798, 800, 859, 899, 925, 942, 966, 971, 971, 985], "ζ = 1/2": [145, 145, 198, 198, 223, 223, 253, 253, 294, 294, 303, 303, 395, 395, 422, 422, 430, 430, 473, 473, 601, 601, 657, 657, 691, 691, 793, 793, 868, 868, 949, 949, 965, 965, 984, 984]}, "(0, 0, ζ)": {"ζ = 0": [0, 0, 0, 152, 198, 231, 231, 267, 267, 286, 286, 294, 299, 414, 414, 454, 486, 486, 547, 547, 561, 586, 630, 676, 710, 710, 802, 807, 807, 860, 917, 929, 929, 961, 975, 1148], "ζ = 1/2*": [117, 117, 193, 202, 202, 217, 232, 250, 250, 311, 315, 315, 315, 423, 441, 441, 448, 468, 468, 524, 576, 576, 639, 671, 671, 720, 832, 832, 832, 833, 909, 909, 923, 937, 968, 1141], "ζ = 1": [115, 115, 175, 175, 250, 250, 289, 289, 289, 289, 328, 328, 354, 354, 416, 416, 467, 467, 494, 494, 548, 548, 661, 661, 713, 713, 787, 787, 836, 836, 940, 940, 948, 948, 1036, 1036]}}, "density_of_states": {"bin_width_cm-1": 100, "percent_of_modes": [1, 9, 18, 9, 17, 5, 11, 4, 12, 11, 2, 1]}, "mean_frequency_cm-1": 534, "mean_frequency_by_element_cm-1": {"Sb": 231, "B": 785, "O": 548}, "debye_temperature_of_the_mean_frequency_K": 1025, "widest_gap_cm-1": 66, "branch_groups": [{"branches": 26, "range_cm-1": [0, 720], "kinetic_energy_percent": {"O": 71, "Sb": 23}}, {"branches": 10, "range_cm-1": [786, 1150], "kinetic_energy_percent": {"O": 56, "B": 43}}], "zero_point_energy_meV_per_atom": 99.4, "vibrational_free_energy_meV_per_atom": {"50 K": 99, "100 K": 99, "200 K": 94, "298 K": 85, "600 K": 26, "1000 K": -103}, "vibrational_entropy_J_per_K_mol_atoms": {"50 K": 0.3, "100 K": 1.9, "200 K": 6.8, "298 K": 11.9, "600 K": 24.9, "1000 K": 36.4}, "isochoric_heat_capacity_J_per_K_mol_atoms": {"50 K": 0.9, "100 K": 4.2, "200 K": 10.5, "298 K": 15.0, "600 K": 21.3, "1000 K": 23.5}, "isochoric_specific_heat_at_298_K_J_per_g_K": 0.459, "mean_on_site_force_constant_N_per_m": {"Sb": 488, "B": 428, "O": 340}, "rms_displacement_along_one_axis_at_298_K_Å": {"Sb": 0.047, "B": 0.06, "O": 0.065}, "rms_displacement_along_one_axis_at_0_K_Å": {"Sb": 0.027, "B": 0.049, "O": 0.05}, "rms_displacement_by_axis_at_298_K_Å": {"Sb": {"c": 0.045, "perpendicular to c": 0.048}, "B": {"c": 0.052, "perpendicular to c": 0.063}, "O": {"c": 0.054, "perpendicular to c": 0.07}}}, "ground_state": {"method": "r²SCAN", "program": "dft", "energy_above_hull_meV_per_atom": 91, "magnetic_order": "none"}, "notes_on_the_results": {"notes": ["The zone's boundary is listed only where a wave doubles the cell. The softest mode there has 81% of its kinetic energy on Sb and 17% on O, and moves the atoms mostly perpendicular to c. Sb moves furthest."]}, "run_times": {"this_property": ["r²SCAN single point, 9 runs (12 atoms, 6×6×6 k-mesh): 9 to 39 s each on 4 vCPUs (Intel Xeon), summing to 4.5 min.", "r²SCAN single point, 19 runs (24 atoms, 108 k-points): 11 to 25 s each on 16 vCPUs (Intel Xeon), summing to 5.3 min.", "r²SCAN DFPT permittivity and Born charges with their ground state (12 atoms, 5×5×5 k-mesh, further k-points of its own for the field's response): 17 s on 16 vCPUs (Intel Xeon).", "phonopy, phonon spectrum and thermal properties from given force constants (12 atoms): 2 s on 4 vCPUs (AMD EPYC).", "phonopy, phonon density of states from given force constants (12 atoms): 2 s on 4 vCPUs (AMD EPYC).", "phonopy, phonon dispersion from given force constants (12 atoms): 2 s on 4 vCPUs (AMD EPYC).", "Together these used 1.8 vCPU-hours."]}}